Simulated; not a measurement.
{"formula": "Gd2Ru2O7", "space_group": "Fd-3m", "property": "a calculation that gave no result", "of": {"calculation": "the phonons' Boltzmann equation", "settings": {"functional": "r2SCAN", "temperature": 300, "grain": 100}}, "method": {"name": "the phonons' Boltzmann equation, for the crystal as relaxed in r²SCAN", "program": "dft"}, "notes": ["The remaining notes are on the crystal's structure and ground state.", "r²SCAN can choose the wrong magnetic order, or give one to a crystal that really has none."], "caution": "The crystal's structure or ground state is in some doubt; see the notes after the results.", "structure": {"origin_choice": 2, "cell": {"a": 10.233}, "sites": [["Gd", "16c", 0, 0, 0], ["Ru", "16d", 0.5, 0.5, 0.5], ["O", "8a", 0.125, 0.125, 0.125], ["O", "48f", 0.416, 0.125, 0.125]], "relaxed_in": "r²SCAN", "starting_structure": "a calculated one from the Materials Project"}, "ground_state": {"method": "r²SCAN", "program": "dft", "energy_above_hull_meV_per_atom": 0, "magnetic_order": "antiferromagnetic", "kind_of_order_is_decided_in_this_method": false}, "notes_on_the_results": {"notes": ["The conductivity isn't settled, since in 1 of the first 2 pairs of displaced supercells the electrons settled with other magnetic moments than the crystal's at rest.", "The remaining notes are on the crystal's structure and ground state.", "The magnetic order is undecided, since the states that were compared may fill their orbitals differently.", "In its magnetic order, a distortion shifts atoms by up to 0.02 Å, which is averaged out in the structure that is given.", "Without a U, the gap in r²SCAN of a compound with moments on an open d shell can be several times too narrow.", "The ground state leaves out spin–orbit coupling, which is strong on Ru, and can change or remove the moments, and with them the order and any gap."]}, "run_times": {"this_calculation": ["Drawing of randomly displaced supercells: 2 s on 4 vCPUs (AMD EPYC).", "r²SCAN single point, 2 runs (220 atoms, 12 k-points, spin-polarised): 1.9 to 3.0 h each on 32 vCPUs (AMD EPYC).", "r²SCAN single point, 2 runs (132 atoms, 18 k-points, spin-polarised): 96 min to 2.0 h each on 16 vCPUs (AMD EPYC).", "r²SCAN single point, with its SCF unconverged, 2 runs (132 atoms, 18 k-points, spin-polarised): 4.5 to 8.1 h each on 16 vCPUs.", "r²SCAN single point, out of memory, 2 runs (132 atoms, 18 k-points, spin-polarised): 3 s each on 32 vCPUs (AMD EPYC).", "Together these used 416 vCPU-hours."]}}